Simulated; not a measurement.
{"subject": "MgZnO₂ with Ta on 6.25% of the Zn sites (1.3×10²¹ cm⁻³)", "series": ["Dopants on 6.25% of the Zn sites of MgZnO₂ (1.3×10²¹ cm⁻³)", "Ta on Zn in MgZnO₂"], "host": {"name": "MgZnO₂", "space_group": "Pmc2_1", "conventional_vectors_ang": {"a": [-3.265, 0.0, 0.0], "b": [0.0, 5.614, 0.0], "c": [0.0, 0.0, -5.153]}, "about": "Its lattice was relaxed beforehand in our DFT code, with r²SCAN. It's an ordered model of an alloy whose real crystals are usually disordered.", "conduction_edge_at": "Γ", "valence_edge_at": "Γ"}, "cell": {"about": "One neutral dopant in a periodic cell with the undoped lattice, so the dopants form an ordered array, all of them substitutional, with no pairs, clusters or compensating defects. It doesn't show whether so much can be dissolved, or how much of it would be active in a real sample. In particular, one neutral dopant can't form a negative DX centre by taking another's electron.", "formula": "Mg16Zn15O32Ta", "nearest_dopants_apart_ang": 10.0, "vectors_ang": [[6.529, 5.614, 5.153], [-6.529, -5.614, 5.153], [6.529, -5.614, -5.153]]}, "structure": {"method": "r²SCAN in VASP 6.6.1 (our patched build), on a k-mesh of 3×3×3, through Γ, with our own optimiser. PBEsol first relaxed 7 starts with no symmetry in a cell of 64 atoms: the dopant on its site, with its neighbours moved out or in, with a bond broken in either of two ways, and shaken. r²SCAN then relaxed the lowest few there, each with the symmetry that it nearly had, and the best once more with no symmetry and a bond stretched. That search was repeated in a cell of 32 atoms, where free electrons cost more, and its best form, if new, was tried too. A form with less symmetry is taken only if it's lower by about 0.03 eV. In r²SCAN, a dopant whose valence differs from the replaced atom's began with a moment, and unless one is given lost it, or was lower without it. A hybrid's own relaxation, which wasn't run, might trap a carrier that this leaves free.", "known_error": "The search can miss a lower form for a dopant with two or more spare electrons. ", "site": "Zn site, beside 4 O", "point_group": "m", "keeps_the_site's_symmetry": true, "dopant's_move_ang": 0.19, "bonds_ang": ["O 1.881", "O 1.927", "O 1.938", "O 1.938", "O 2.002"], "the_replaced_atom's_bonds_ang": ["O 1.972", "O 1.983", "O 1.983", "O 1.991"], "atoms_near_the_dopant_ang": ["Ta 0.000 0.000 0.000", "O 0.000 1.877 0.127", "O 0.000 -0.212 1.916", "O -1.695 -0.922 0.185", "O 1.695 -0.922 0.185", "O 0.000 -0.049 -2.001", "Mg -1.711 -0.928 2.412", "Mg 1.711 -0.928 2.412", "Zn 0.000 2.016 -2.620", "Mg -1.660 -0.907 -2.757", "Mg 1.660 -0.907 -2.757", "Mg -1.669 -2.892 -0.263", "Mg 1.669 -2.892 -0.263", "Mg -1.691 2.911 -0.164", "Mg 1.690 2.911 -0.164", "Zn 3.426 0.113 -0.263", "Zn -3.426 0.113 -0.263", "Zn 0.000 1.627 3.048", "O 0.000 -3.632 0.395", "O 3.261 1.931 0.406", "O -3.261 1.931 0.406", "O -1.639 -2.778 -2.200", "O 1.639 -2.778 -2.200", "O -1.683 2.891 -2.105", "O 1.683 2.891 -2.105", "O 3.280 0.026 -2.210", "O -3.281 0.026 -2.210"], "other_forms": [{"energy_over_it_eV": 0.09, "site": "Zn site, beside 4 O", "point_group": "m", "keeps_the_site's_symmetry": true, "dopant's_move_ang": 0.26, "bonds_ang": ["O 1.947", "O 1.956", "O 1.956", "O 1.962", "O 2.087"], "moment_bohr_magnetons": 0.99}, {"energy_over_it_eV": 0.22, "site": "Zn site, beside 4 O", "point_group": "m", "keeps_the_site's_symmetry": true, "dopant's_move_ang": 0.13, "bonds_ang": ["O 1.872", "O 1.943", "O 1.943", "O 2.003"]}, {"energy_over_it_eV": 0.3, "site": "Zn site, beside 4 O", "point_group": "m", "keeps_the_site's_symmetry": true, "dopant's_move_ang": 0.33, "bonds_ang": ["O 1.914", "O 1.992", "O 1.992", "O 2.157"], "moment_bohr_magnetons": 1.0}], "notes": ["Another site or form lies close, and the other methods might prefer it."]}, "lattice_strain": {"method": "r²SCAN in VASP 6.6.1 (our patched build): the doped cell's stress, less the undoped cell's and corrected for the plane waves' cutoff and the forces left on its atoms, over the host's stiffness. This is the strain that would free the cell, to first order, averaged over the dopant's orientations. It includes the free carriers' own effect. The bands below are at the undoped lattice, and the gap's further change is the undoped host's under this strain, in r²SCAN.", "known_error": "Against measured lattices, for 17 dopants in Si, Ge, diamond, GaAs, GaSb and two oxides, the median error in the strain over the dopants' density was 0.25 Å³, or 9%, with every sign right, which passed our check. In those oxides, Nb's in SrTiO₃ was 1% too large, and Sn's in In₂O₃ 37% too small. It has no layered host.", "mean_linear_strain_percent": 0.818, "by_axis_percent": {"along a": 0.272, "along b": 0.135, "along c": 2.046}, "linear_strain_over_the_dopants'_density_ang3": 6.18, "gap's_further_change_eV": -0.1}, "bands": {"method": "Each method is a self-consistent run in VASP 6.6.1 (our patched build) on the structure above, with a Gaussian smearing of 0.08 eV and no spin–orbit coupling. Our own script unfolds its orbitals by projecting them on the host's Bloch states. A doped cell's band edge is where most of the weight of the host's edge state has gone, so the dopant's own states may lie in the gap beyond it. Where the dopant splits degenerate states, an edge or valley is the mean of those that fold onto one k-point of the cell. Changes are from the same cell with no dopant, and an edge's own shift is against the mean potential at the cores of the host's atoms beyond the dopant's neighbours. A share on an atom is that of the weight within all the atoms' spheres. Carriers count as free where over half of their orbital (or 35%, if that gives a whole number of them) lies on the host's few states nearest the edge, or nearly all on its nearest dozen, and the edge itself holds some. Two filled orbitals that share one such state evenly count as one. The plane waves reach 430 eV, with the PAW files Mg_GW, O_GW, Ta_pv and Zn_GW. Levels are from the doped cell's valence edge, and their ranges are over the k-points that were run. The dopant's own are the states with over a quarter of their weight on it, within the energies that were looked at. For these levels, an edge that isn't well defined is taken as the undoped cell's, aligned by the potential at the cores, or, in a cell with no free carriers or partly filled band, as its lowest empty level, if that is higher.", "known_error": "Which of a dopant's carriers are bound, and its own levels, weren't checked against measurements, and one dopant in a cell can't be a mixture of charge states. Mo on 6.25% of In₂O₃'s In sites has no free electrons here in HSE06, though measured Mo-doped films have 2 to 5×10²⁰ cm⁻³. In our tests on F in ZnO and Al in Si, a cutoff of 620 eV with finer grids moved the meta-GGAs' change of gap, Fermi level and mass by at most 1%. For Al in 54 atoms of Si, a finer k-mesh moved HSE06's by 3%, 1% and under 1%. The array's shape matters. For 147 dopants in two shapes of cell, scaled to one concentration, r²SCAN's change of gap differed by a median of 0.012 eV (28% of it), and for one in ten by over 0.04 eV, or more than its own size.", "HSE06, a screened hybrid": {"k_mesh": "2×2×2, shifted off Γ", "spin": "It was run without spin.", "outcome": "The dopant mixes so strongly with the host's conduction band that its electrons are neither clearly free nor clearly bound, so they are given no number, Fermi level or mass.", "undoped_gap_eV": 3.844, "conduction_edge": {"note": "It isn't well defined, since the dopant spreads its weight over levels that lie well apart.", "split_between": [{"shift_eV": -1.12, "weight_percent": 46}, {"shift_eV": 0.529, "weight_percent": 48}]}, "valence_edge": {"shift_eV": -0.06, "weight_kept_percent": 79, "on_the_dopant_percent": 0.1}, "conduction_band_at_the_level_that_one_electron_for_each_dopant_would_reach": {"slope_over_the_undoped_band's": 0.84, "with_only_the_seven_nearest_put_down_to_the_array": 0.82, "with_the_array's_own_slowing": 0.64, "weight_kept_percent": 67, "on_the_dopant_percent": 13.0, "mostly_in_its_shell": "d", "on_the_replaced_atom_when_undoped_percent": 1.9}, "impurity_bands_in_the_gap": [{"range_at_its_few_k_points_eV": [2.78, 3.15], "on_the_dopant_percent": 4, "on_its_neighbours_percent": 2, "can_hold_electrons": 2}], "dopant's_own_levels": [{"shell": "d", "lies": "in the conduction band", "mean_eV": 5.56, "range_eV": [5.39, 5.86], "filled_percent": 0, "on_the_dopant_percent": 67}, {"shell": "d", "lies": "in the conduction band", "mean_eV": 6.43, "range_eV": [6.24, 6.63], "filled_percent": 0, "on_the_dopant_percent": 49}], "energies_looked_at_eV": [-1.2, 7.4], "notes": ["Its k-mesh is too coarse to give a wide band's mean level or filling, and may part one such band into several entries."]}, "r²SCAN, a meta-GGA": {"k_mesh": "3×3×3, through Γ", "spin": "It was run without spin.", "outcome": "The dopant mixes so strongly with the host's conduction band that its electrons are neither clearly free nor clearly bound, so they are given no number, Fermi level or mass.", "undoped_gap_eV": 2.658, "conduction_edge": {"note": "It isn't well defined, since the dopant spreads its weight over levels that lie well apart.", "split_between": [{"shift_eV": -0.62, "weight_percent": 57}, {"shift_eV": 0.755, "weight_percent": 37}]}, "valence_edge": {"shift_eV": -0.056, "weight_kept_percent": 79, "on_the_dopant_percent": 0.1}, "conduction_band_at_the_level_that_one_electron_for_each_dopant_would_reach": {"slope_over_the_undoped_band's": 0.8, "with_only_the_seven_nearest_put_down_to_the_array": 0.77, "with_the_array's_own_slowing": 0.58, "weight_kept_percent": 63, "on_the_dopant_percent": 15.0, "mostly_in_its_shell": "d", "on_the_replaced_atom_when_undoped_percent": 1.9}, "impurity_bands_in_the_gap": [{"mean_eV": 2.47, "range_eV": [2.1, 2.54], "filled_percent": 100, "on_the_dopant_percent": 4, "on_its_neighbours_percent": 2, "can_hold_electrons": 2}], "dopant's_own_levels": [{"shell": "d", "lies": "in the conduction band", "mean_eV": 4.37, "range_eV": [4.2, 4.62], "filled_percent": 0, "on_the_dopant_percent": 66}, {"shell": "d", "lies": "in the conduction band", "mean_eV": 5.23, "range_eV": [5.08, 5.38], "filled_percent": 0, "on_the_dopant_percent": 56}], "energies_looked_at_eV": [-1.2, 6.2]}, "TASK, a meta-GGA made for band gaps": {"k_mesh": "3×3×3, through Γ", "spin": "It was run without spin.", "outcome": "The run's coarse k-mesh counts 0.98 free electrons for each dopant, but our finer estimate is unreliable here, so they are given no number, Fermi level or mass.", "undoped_gap_eV": 3.779, "conduction_edge": {"note": "It isn't well defined, since the dopant spreads its weight over levels that lie well apart.", "split_between": [{"shift_eV": -1.264, "weight_percent": 33}, {"shift_eV": 0.467, "weight_percent": 58}]}, "valence_edge": {"shift_eV": -0.052, "weight_kept_percent": 79, "on_the_dopant_percent": 0.1}, "impurity_bands_in_the_gap": [{"mean_eV": 2.75, "range_eV": [2.57, 2.8], "filled_percent": 100, "on_the_dopant_percent": 4, "on_its_neighbours_percent": 2, "can_hold_electrons": 2}], "dopant's_own_levels": [{"shell": "d", "lies": "in the conduction band", "mean_eV": 4.89, "range_eV": [4.79, 4.92], "filled_percent": 4, "on_the_dopant_percent": 75}, {"shell": "d", "lies": "in the conduction band", "mean_eV": 5.03, "range_eV": [4.9, 5.28], "filled_percent": 0, "on_the_dopant_percent": 71}, {"shell": "d", "lies": "in the conduction band", "mean_eV": 6.02, "range_eV": [5.82, 6.24], "filled_percent": 0, "on_the_dopant_percent": 58}], "energies_looked_at_eV": [-1.2, 7.8]}, "LAK, a meta-GGA made for gaps and bonding": {"k_mesh": "3×3×3, through Γ", "spin": "It was run without spin.", "outcome": "The dopant mixes so strongly with the host's conduction band that its electrons are neither clearly free nor clearly bound, so they are given no number, Fermi level or mass.", "undoped_gap_eV": 2.852, "conduction_edge": {"note": "It isn't well defined, since the dopant spreads its weight over levels that lie well apart.", "split_between": [{"shift_eV": -0.677, "weight_percent": 53}, {"shift_eV": 0.725, "weight_percent": 41}]}, "valence_edge": {"shift_eV": -0.052, "weight_kept_percent": 79, "on_the_dopant_percent": 0.1}, "conduction_band_at_the_level_that_one_electron_for_each_dopant_would_reach": {"slope_over_the_undoped_band's": 0.79, "with_only_the_seven_nearest_put_down_to_the_array": 0.77, "with_the_array's_own_slowing": 0.58, "weight_kept_percent": 63, "on_the_dopant_percent": 17.0, "mostly_in_its_shell": "d", "on_the_replaced_atom_when_undoped_percent": 2.0}, "impurity_bands_in_the_gap": [{"mean_eV": 2.56, "range_eV": [2.23, 2.63], "filled_percent": 100, "on_the_dopant_percent": 4, "on_its_neighbours_percent": 2, "can_hold_electrons": 2}], "dopant's_own_levels": [{"shell": "d", "lies": "in the conduction band", "mean_eV": 4.54, "range_eV": [4.37, 4.8], "filled_percent": 0, "on_the_dopant_percent": 67}, {"shell": "d", "lies": "in the conduction band", "mean_eV": 5.37, "range_eV": [5.25, 5.56], "filled_percent": 0, "on_the_dopant_percent": 58}], "energies_looked_at_eV": [-1.2, 6.4]}}, "run_times": ["PBEsol relaxation of a doped cell in VASP, 18 runs (32 to 64 atoms): 51 to 4,126 s each on 8 vCPUs (AMD EPYC, Intel Xeon).", "r²SCAN relaxation of a doped cell in VASP, 8 runs (32 to 64 atoms): 892 to 7,188 s each on 32 vCPUs (AMD EPYC, Intel Xeon).", "r²SCAN relaxation of a doped cell in VASP (32 atoms): 971 s on 16 vCPUs (Intel Xeon).", "r²SCAN bands of the doped cell in VASP (64 atoms): 678 s on 32 vCPUs (AMD EPYC).", "r²SCAN bands of the undoped cell in VASP (64 atoms): 362 s on 32 vCPUs (Intel Xeon).", "r²SCAN bands of the undoped cell with carriers in a uniform background in VASP (64 atoms): 513 s on 32 vCPUs (Intel Xeon).", "TASK bands of the doped cell in VASP (64 atoms): 707 s on 32 vCPUs (AMD EPYC).", "TASK bands of the undoped cell in VASP (64 atoms): 498 s on 32 vCPUs (AMD EPYC).", "TASK bands of the undoped cell with carriers in a uniform background in VASP (64 atoms): 613 s on 32 vCPUs (AMD EPYC).", "LAK bands of the doped cell in VASP (64 atoms): 458 s on 32 vCPUs (Intel Xeon).", "LAK bands of the undoped cell in VASP (64 atoms): 369 s on 32 vCPUs (AMD EPYC).", "LAK bands of the undoped cell with carriers in a uniform background in VASP (64 atoms): 473 s on 32 vCPUs (AMD EPYC).", "HSE06 bands of the doped cell in VASP (64 atoms): 2,376 s on 32 vCPUs (Intel Xeon).", "HSE06 bands of the undoped cell in VASP (64 atoms): 3,772 s on 32 vCPUs (Intel Xeon).", "HSE06 bands of the undoped cell with carriers in a uniform background in VASP (64 atoms): 2,348 s on 32 vCPUs (AMD EPYC).", "r²SCAN stress of the doped cell in VASP (64 atoms): 1,310 s on 16 vCPUs (Intel Xeon).", "r²SCAN stress of the undoped cell in VASP (64 atoms): 757 s on 16 vCPUs (AMD EPYC)."]}